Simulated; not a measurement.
{"formula": "Sr2NiPaO6", "space_group": "C2/m", "property": "effective masses", "method": {"name": "r²SCAN+U without spin–orbit coupling or phonons, as the bare bands' conductivity masses, averaged over each edge's carriers at 300 K", "program": "The DFT code and BoltzTraP2 26.3.1", "known_error": "We have no test on magnets or on f bands, whose masses depend strongly on the functional and the U."}, "notes": ["A carrier's mass is the harmonic mean over directions.", "The distance to the next band is the least at one k-point, among the states within 0.1 eV of the edge.", "A density-of-states mass is that of one band with both spins which would hold as many carriers.", "The moments are held in their order, which a real crystal may have lost at 300 K. Another order, even of nearly the same energy, can halve or double a heavy mass.", "Values are capped at 50 mₑ. A heavier mass is only rough, and the interpolation's noise can make it far too light.", "These masses can depend strongly on the U, and with the same U two codes differed by a quarter in one of our tests. Real carriers in such a crystal may hop as small polarons, which are left out.", "In reality an actinide's 5f bands are much changed by spin–orbit coupling and by correlation, which are left out, so the figures for any edge that is made of them are only a rough guide.", "Coordinates of k are in the reciprocal axes of the conventional cell.", "The remaining notes are on the crystal's structure and ground state.", "Few compounds of Pa have been made, so a missing competing phase is likelier than usual.", "In our tests on oxides, the gap in r²SCAN with a U missed measured ones by 0.5 eV on average, and was about as often too wide as too narrow.", "r²SCAN+U can choose the wrong magnetic order, or give one to a crystal that really has none."], "caution": "Some of these results are doubtful; see the notes after them.", "values": {"electron_mass_mₑ": 0.7, "electron_masses_by_direction_mₑ": {"along b": 0.37, "along c": 0.64, "normal to the bc plane": "over 50"}, "electron_density_of_states_mass_mₑ": 1.4, "effective_density_of_conduction_states_at_300_K_per_cm3": 4.3e+19, "conduction_bottom_at": "zone-boundary point k = (1, 0, 0)", "distance_to_the_next_conduction_band_of_its_spin_eV": 2.63, "distance_to_the_conduction_bottom_of_the_other_spin_eV": 1.93, "hole_mass_mₑ": 1.1, "hole_masses_by_direction_mₑ": {"at 11° from the normal to the bc plane": 0.49, "along b": 2.5, "at 11° from c": 2.9}, "hole_density_of_states_mass_mₑ": 1.0, "effective_density_of_valence_states_at_300_K_per_cm3": 2.5e+19, "valence_top_at": "zone-boundary point k = (1, 0, −0.5)", "distance_to_the_next_valence_band_of_its_spin_eV": 0.91, "distance_to_the_valence_top_of_the_other_spin_eV": 0.63}, "structure": {"cell": {"a": 10.002, "b": 5.636, "c": 5.742, "beta": 122.85}, "sites": [["Sr", "4i", 0.2569, 0, 0.7711], ["Ni", "2a", 0, 0, 0], ["Pa", "2d", 0, 0.5, 0.5], ["O", "4i", 0.2534, 0, 0.327], ["O", "8j", 0.0396, 0.236, 0.8079]], "relaxed_in": "r²SCAN+U (U = 2.4 eV on Ni)", "starting_structure": "a calculated one from the Alexandria database"}, "ground_state": {"method": "r²SCAN+U", "program": "dft", "energy_above_hull_meV_per_atom": 53, "magnetic_order": "ferromagnetic", "kind_of_order_is_decided_in_this_method": false}, "notes_on_the_results": {"notes": ["Electrons, whose edge lies at the zone-boundary point k = (1, 0, 0): 0.37 mₑ along b, 0.64 along c and 210 normal to the bc plane, with a harmonic mean of 0.70. Their density-of-states mass, that of one band with both spins which would hold as many carriers as all their valleys do, is 1.42 mₑ. At the edge's own wavevector, the next band of its spin lies 2.74 eV higher. Among the states within 0.1 eV of the edge, that vertical distance falls to about 2.63 eV. The other spin's edge lies about 1.93 eV higher.", "The gap of these bands, 0.29 eV, is well under HSE06's, 1.73, but HSE06 can overstate the gaps of such compounds, so either may be the nearer.", "The real crystal may be a metal, without these band edges.", "The remaining notes are on the crystal's structure and ground state.", "The magnetic order is undecided, since the lowest states are too close to rank with confidence.", "The gap depends on the order: in r²SCAN+U and on the same k-points, another state, with opposed spins and no net moment, has a gap that is 0.18 eV wider."]}, "run_times": {"this_property": ["r²SCAN+U single point with band energies, 5 runs (10 atoms, 320 k-points, spin-polarised): from 40 s (bands at 112 k-points) to 62 s (bands at 320 k-points) on 16 vCPUs (Intel Xeon), summing to 4.3 min.", "BoltzTraP2, band interpolation and Boltzmann transport (10 atoms, 2 bands, 630 irreducible k-points): 9 s on 4 vCPUs (AMD EPYC).", "Together these used 69 vCPU-minutes."]}}